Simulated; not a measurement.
{"formula": "La3Ag6In5", "space_group": "Immm", "property": "relaxed structure and formation energy", "method": {"name": "r²SCAN", "program": "dft", "known_error": "On alloys and other crystals with few anions or none in our tests, it missed measured formation enthalpies by 0.05 eV per atom and volumes by 1.5% on average. Its competing phases and elements may have used any of our builds. Put on one zero, their energies agreed within 0.13 meV per atom in nine of ten, but about one magnetic run in fifty ended in another state."}, "notes": ["A learned potential took the relaxation's first steps, and DFT finished it. No distortion of lower symmetry was looked for, except any that an order of spins or orbitals brings, so the crystal may be unstable against one.", "The hull is built from a list of measured and predicted phases of these elements, in the same method. Most of those were relaxed by a learned potential and then loosely by DFT, which in a few left the potential's cell as it was.", "In our tests the cohesive energies of 22 transition metals missed by 0.4 eV per atom on average, and a compound carries its elements' errors in proportion.", "The states at the Fermi level are averaged over about 0.1 eV.", "A label such as La1 counts that element's sites, in the structure's order.", "The formation energy is relative to double hcp La, fcc Ag and tetragonal In.", "Our list of phases has no other structure of this formula, so none was compared."], "structure": {"cell": {"a": 4.873, "b": 9.567, "c": 14.293}, "sites": [["La", "2a", 0, 0, 0], ["La", "4i", 0, 0, 0.2999], ["Ag", "4h", 0, 0.1744, 0.5], ["Ag", "8l", 0, 0.2841, 0.1379], ["In", "2d", 0.5, 0, 0.5], ["In", "8l", 0, 0.3536, 0.3423]], "relaxed_in": "r²SCAN", "before_relaxation": {"source": "a guess, made by putting other elements into another crystal's structure, and relaxing or resizing it with learned potentials", "space_group": "Immm", "cell": {"a": 4.752, "b": 9.839, "c": 13.936}, "sites": [["La", "2a", 0, 0, 0], ["La", "4i", 0, 0, 0.3053], ["Ag", "4h", 0, 0.1924, 0.5], ["Ag", "8l", 0, 0.2802, 0.1313], ["In", "2d", 0.5, 0, 0.5], ["In", "8l", 0, 0.3557, 0.3342]]}}, "values": {"formation_energy_eV_per_atom": -0.419, "energy_above_hull_meV_per_atom": 1, "cohesive_energy_eV_per_atom": 3.35, "band_gap_eV": 0.0, "states_at_fermi_level_per_eV_per_atom": 0.65, "unenhanced_sommerfeld_coefficient_mJ_per_K2_per_mol_of_atoms": 1.53, "density_g_per_cm3": 8.16, "volume_Å3_per_atom": 23.8, "magnetic_order": "none", "dimensions_of_bonding": 3, "is_polar": false, "nearest_neighbours_Å": {"Ag–In": 2.78, "La–Ag": 3.31}, "neighbours": {"La1": "4 Ag at 3.36 Å and 8 In at 3.60 Å", "La2": "8 Ag (2 at 3.31, 4 at 3.32 and 2 at 3.57 Å) and 8 In (2 at 3.44, 4 at 3.47 and 2 at 3.76 Å)", "Ag1": "4 In (2 at 2.83 and 2 at 2.95 Å), 5 Ag (4 at 3.16 and 1 at 3.34 Å) and 2 La at 3.31 Å", "Ag2": "4 In (2 at 2.78, 1 at 2.85 and 1 at 3.00 Å), 2 Ag at 3.16 Å and 4 La (2 at 3.32, 1 at 3.36 and 1 at 3.57 Å)", "In1": "8 Ag (4 at 2.85 and 4 at 2.95 Å) and 4 La at 3.76 Å", "In2": "4 Ag (2 at 2.78, 1 at 2.83 and 1 at 3.00 Å), 1 In at 2.80 Å and 5 La (1 at 3.44, 2 at 3.47 and 2 at 3.60 Å)"}, "lowest_mixture_of_other_formulas": [{"formula": "LaAg4In", "space_group": "F-43m", "share_of_atoms": 0.429, "formation_energy_eV_per_atom": -0.29, "structure_is_from": "Alexandria"}, {"formula": "La3Ag4In7", "space_group": "C2/m", "share_of_atoms": 0.4, "formation_energy_eV_per_atom": -0.469, "structure_is_from": "Alexandria"}, {"formula": "La2AgIn3", "space_group": "P3m1", "share_of_atoms": 0.171, "formation_energy_eV_per_atom": -0.631, "structure_is_from": "our own calculations"}], "energy_above_that_mixture_meV_per_atom": 1}, "notes_on_the_results": {"notes": ["No lower state came from starting with parallel spins."]}, "run_times": {"relaxation_and_ground_state": ["The learned potential PET-MAD, first guess at the structure, which DFT may not use (14 atoms): 17 s on 4 vCPUs (AMD EPYC).", "r²SCAN single point, 4 runs (14 atoms): from 24 s (96 k-points, light settings) to 55 s (96 k-points, spin-polarised, light settings) on 4 vCPUs (AMD EPYC), summing to 2.4 min.", "r²SCAN single point (14 atoms, 288 k-points): 14 s on 16 vCPUs (AMD EPYC).", "r²SCAN relaxation (14 atoms, 135 k-points, 7 steps): 21 s on 16 vCPUs (AMD EPYC).", "r²SCAN single point with band energies (14 atoms, 135 k-points, bands at 148 k-points): 27 s on 16 vCPUs (AMD EPYC).", "Together these used 27 vCPU-minutes."]}}